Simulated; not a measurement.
{"formula": "Rb3NpF6", "space_group": "P2_1/c", "property": "magnetic ground state among collinear orders", "method": {"name": "r²SCAN+U (U = 1 eV on Np)", "program": "dft", "known_error": "Our tests don't give its error for the magnetic order of a compound of Np or Pu, and it can choose the wrong order, or give one to a crystal that really has none."}, "notes": ["The moments are spins alone, and a site's is that within a sphere whose radius is about 0.4 of its atom's shortest bond.", "The values with spin–orbit coupling rest on a further run, with no atom moved and the spins started along c. All the others leave it out. A small change in an actinide's spin doesn't show that the coupling matters little.", "The moments on neptunium are the spins alone, without the orbital moment, which opposes the spin and is usually as large or larger. The real moments on neptunium, and their order, may be quite different, or they may vanish.", "With spin–orbit coupling a gap in r²SCAN+U is usually too narrow, so it needn't be nearer the real one than the gap without."], "caution": "Some of these results are doubtful; see the notes after them.", "structure": {"cell": {"a": 6.686, "b": 6.952, "c": 11.395, "beta": 123.43}, "sites": [["Rb", "2a", 0, 0, 0], ["Rb", "4e", 0.2165, 0.0544, 0.7418], ["Np", "2d", 0.5, 0, 0.5], ["F", "4e", 0.1699, 0.1813, 0.4452], ["F", "4e", 0.2396, 0.7388, 0.4174], ["F", "4e", 0.3974, 0.0656, 0.2737]], "relaxed_in": "r²SCAN+U (U = 1 eV on Np)", "starting_structure": "a calculated one from the Alexandria database"}, "values": {"magnetic_order": "ferromagnetic", "kind_of_order_is_decided_in_this_method": false, "net_moment_μB_per_formula_unit": 4.0, "magnetisation_T": 0.21, "site_moments_μB": {"Np": 3.43}, "with_spin_orbit": {"sizes_of_spin_moments_μB": {"Np": 3.31}, "net_spin_moment_μB_per_formula_unit": 3.89}, "without_it_on_the_same_k_points": {"sizes_of_spin_moments_μB": {"Np": 3.43}, "net_spin_moment_μB_per_formula_unit": 4.0}}, "ground_state": {"method": "r²SCAN+U", "program": "dft", "energy_above_hull_meV_per_atom": 49}, "notes_on_the_results": {"notes": ["The lowest orders that were compared lie within 1 meV per magnetic atom of each other, so in this method the crystal would order only below about 10 K, if at all, unless other pairs of spins couple more strongly.", "The magnetic order is undecided, since the lowest states are too close to rank with confidence. One of them has opposed spins and no net moment, and the values are for another.", "This is the lowest state found from eight collinear starts. The gap depends on the order: in r²SCAN+U and on the same k-points, another state, with opposed spins and no net moment, has a gap that is 0.05 eV wider.", "The electrons with a U may settle in several states, and this is the lowest that a search found in this cell."]}}